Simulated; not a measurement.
{"material": "amorphous Sn₀.₆Nb₀.₄O₂.₂ on monolayer WS₂", "family": "amorphous insulators on monolayer channels", "design": {"channel": "WS2", "host": "Sn", "guest": "Nb", "share": 0.4, "nitrogen": 0}, "what": "one cell of amorphous Sn₀.₆Nb₀.₄O₂.₂", "formula": "Nb14Sn21O77", "method": "Quenched from the melt with the learned potential PET-MAD, which also gave the vibrations, and relaxed with its cell in r²SCAN (our DFT code). The gap with vibrations is from one snapshot, so its difference from the gap at rest is noisy. A gap is at Γ. It passes over one filled level for every 20 anions, and up to as many empty ones that are spread over fewer than ten atoms. The optical permittivity is from r²SCAN in VASP.", "check_against_measurements": {"summary": "This method failed its check, against 20 barriers for holes by photoemission on MoS₂ and WS₂ of one or more layers. A change of insulator was 1.31 eV off (root mean square), where 0.5 was allowed and predicting no change gives 1.28. The values were 1.0 eV off, and the worst, one each of TiO₂ and ZnO, 2.5 eV. Three changes of channel on silica were 0.95 eV off, against 0.57. Six conduction edges by internal photoemission were from 0.4 eV too low to 1.4 eV too high. These figures are from before hydrogen was tethered to the anions in the melt. The channel's gap, which the barrier for electrons subtracts, is unchecked, as are the density, the permittivity and the bonds.", "properties": {}}, "caveats": ["By our own rule, a cell is partly crystallised if its cations' strongest Bragg peak is over half a perfect crystal's. Glassy ones have 0.15 to 0.4 of it, and some lie between.", "The hybrid's gaps of these glasses can miss those of real films by about 2 eV either way. Silica's is 9.9 eV against a measured 8.9 (Afanas'ev and Stesmans, 2000)."], "quench_ps": 15.6, "partly_crystallised": false, "density_g_cm3": 4.78, "optical_permittivity_zz": 3.758, "gap_ev": {"r2scan": 2.789, "hse06": 3.824, "dielectric_dependent_pbe0": 4.724, "dielectric_dependent_pbe0_with_vibrations": 4.376}, "cations": {"Nb": {"anions_around": 5.786, "median_bond_angstrom": 1.948}, "Sn": {"anions_around": 5.476, "median_bond_angstrom": 2.055}}, "largest_force_left_ev_angstrom": 0.038, "structure_from_learned_potential": {"lattice_angstrom": [[12.046, 0.0, 0.0], [0.0, 12.046, 0.0], [0.0, 0.0, 12.046]], "sites_fractional": [["O", 0.994, 0.3299, 0.2713], ["O", 0.198, 0.2428, 0.6282], ["O", 0.8129, 0.5944, 0.3003], ["O", 0.6951, 0.1571, 0.2033], ["Sn", 0.2706, 0.889, 0.4162], ["Sn", 0.8018, 0.0235, 0.1712], ["Nb", 0.9983, 0.7384, 0.8585], ["Sn", 0.0383, 0.0224, 0.7759], ["O", 0.582, 0.3384, 0.0575], ["O", 0.5757, 0.3604, 0.3008], ["O", 0.3641, 0.3614, 0.019], ["Sn", 0.5579, 0.8799, 0.1122], ["O", 0.799, 0.0429, 0.998], ["O", 0.4873, 0.7743, 0.2064], ["O", 0.2539, 0.6739, 0.1185], ["Sn", 0.9933, 0.4575, 0.9944], ["Nb", 0.9047, 0.3672, 0.5064], ["O", 0.1942, 0.3697, 0.1959], ["O", 0.4542, 0.0041, 0.1042], ["Nb", 0.6582, 0.3042, 0.1849], ["O", 0.4091, 0.5152, 0.5563], ["Nb", 0.5894, 0.2791, 0.6799], ["O", 0.1688, 0.5647, 0.3166], ["Sn", 0.5748, 0.9847, 0.6307], ["O", 0.8716, 0.8131, 0.9013], ["O", 0.6144, 0.3706, 0.5547], ["Sn", 0.0558, 0.6659, 0.4169], ["O", 0.1738, 0.4715, 0.0015], ["O", 0.6089, 0.4986, 0.9263], ["O", 0.7815, 0.3996, 0.1566], ["O", 0.9159, 0.1475, 0.1517], ["O", 0.5559, 0.1486, 0.6111], ["O", 0.9464, 0.9307, 0.152], ["Sn", 0.9278, 0.1727, 0.9805], ["O", 0.7455, 0.0031, 0.5499], ["O", 0.8394, 0.5091, 0.5726], ["O", 0.8054, 0.3813, 0.3817], ["O", 0.3162, 0.837, 0.5654], ["O", 0.0867, 0.8011, 0.0149], ["Sn", 0.3242, 0.3642, 0.5961], ["Sn", 0.0023, 0.9069, 0.3104], ["Sn", 0.0532, 0.1787, 0.2436], ["O", 0.2013, 0.2664, 0.9008], ["O", 0.847, 0.4668, 0.9109], ["O", 0.2361, 0.0336, 0.5149], ["O", 0.229, 0.4326, 0.7248], ["O", 0.6868, 0.7681, 0.467], ["O", 0.8718, 0.005, 0.7637], ["Sn", 0.3791, 0.6554, 0.2222], ["O", 0.4097, 0.5393, 0.34], ["Sn", 0.0933, 0.6585, 0.1307], ["Sn", 0.2973, 0.5911, 0.4583], ["O", 0.6704, 0.9281, 0.2257], ["O", 0.0044, 0.625, 0.9878], ["O", 0.1471, 0.9467, 0.2132], ["O", 0.0221, 0.031, 0.9517], ["O", 0.1807, 0.2274, 0.3517], ["Sn", 0.2925, 0.9661, 0.6618], ["Nb", 0.524, 0.4361, 0.4381], ["O", 0.1496, 0.14, 0.1145], ["O", 0.3363, 0.9911, 0.3038], ["Sn", 0.756, 0.9303, 0.8795], ["O", 0.0208, 0.7346, 0.2599], ["Nb", 0.101, 0.9448, 0.0608], ["O", 0.6597, 0.9165, 0.7514], ["O", 0.1996, 0.0413, 0.769], ["O", 0.0306, 0.0705, 0.3694], ["Sn", 0.8814, 0.4862, 0.7434], ["O", 0.9333, 0.6417, 0.7574], ["O", 0.6514, 0.8562, 0.9863], ["O", 0.6302, 0.5507, 0.4419], ["Sn", 0.7731, 0.6315, 0.4629], ["Nb", 0.314, 0.045, 0.1575], ["O", 0.251, 0.9686, 0.0282], ["O", 0.1062, 0.845, 0.4238], ["Nb", 0.835, 0.1015, 0.6279], ["O", 0.3741, 0.5464, 0.8905], ["O", 0.4437, 0.3253, 0.7044], ["O", 0.4389, 0.9822, 0.7209], ["Sn", 0.6929, 0.9137, 0.4029], ["Nb", 0.8777, 0.4631, 0.2645], ["O", 0.993, 0.1901, 0.8167], ["Nb", 0.2251, 0.2931, 0.0522], ["Nb", 0.133, 0.4004, 0.34], ["Nb", 0.2207, 0.5254, 0.8576], ["O", 0.0284, 0.3009, 0.0338], ["O", 0.0446, 0.3075, 0.4744], ["O", 0.8487, 0.2221, 0.5239], ["O", 0.2252, 0.4257, 0.4683], ["Nb", 0.47, 0.4729, 0.9952], ["O", 0.995, 0.5158, 0.1595], ["O", 0.5475, 0.9513, 0.4711], ["Sn", 0.1062, 0.3042, 0.76], ["O", 0.7403, 0.1778, 0.7117], ["O", 0.7921, 0.265, 0.9773], ["O", 0.8407, 0.9633, 0.3372], ["O", 0.0088, 0.0865, 0.613], ["Nb", 0.6999, 0.3671, 0.9046], ["O", 0.5964, 0.2715, 0.8449], ["O", 0.1629, 0.6584, 0.8336], ["O", 0.0508, 0.4489, 0.8334], ["O", 0.9135, 0.7191, 0.4731], ["O", 0.4698, 0.5615, 0.1143], ["O", 0.9649, 0.3638, 0.6645], ["O", 0.992, 0.4922, 0.3995], ["Sn", 0.1215, 0.1536, 0.4981], ["O", 0.0595, 0.8553, 0.7776], ["O", 0.42, 0.3195, 0.4668], ["O", 0.3394, 0.1938, 0.1323], ["O", 0.1646, 0.6431, 0.5364], ["O", 0.7336, 0.3973, 0.7502], ["O", 0.3149, 0.735, 0.3609]]}, "structure_after_r2scan": {"lattice_angstrom": [[12.138, 0.278, 0.148], [0.278, 12.146, 0.233], [0.148, 0.233, 11.853]], "sites_fractional": [["O", 0.9881, 0.3301, 0.267], ["O", 0.1932, 0.2377, 0.6196], ["O", 0.8032, 0.5997, 0.2952], ["O", 0.698, 0.1557, 0.2218], ["Sn", 0.2606, 0.8762, 0.4177], ["Sn", 0.8014, 0.0273, 0.1738], ["Nb", 0.0155, 0.7463, 0.8569], ["Sn", 0.0376, 0.0298, 0.7728], ["O", 0.5717, 0.3255, 0.0784], ["O", 0.5866, 0.3666, 0.316], ["O", 0.3684, 0.337, 0.001], ["Sn", 0.5709, 0.867, 0.1261], ["O", 0.7964, 0.0513, 0.0014], ["O", 0.5174, 0.7324, 0.1911], ["O", 0.2605, 0.6887, 0.1131], ["Sn", 0.0065, 0.4632, 0.997], ["Nb", 0.9053, 0.3792, 0.5102], ["O", 0.1912, 0.3622, 0.1845], ["O", 0.45, 0.9753, 0.1083], ["Nb", 0.6611, 0.3039, 0.1955], ["O", 0.3945, 0.5067, 0.5521], ["Nb", 0.5644, 0.2768, 0.6993], ["O", 0.1663, 0.5622, 0.2979], ["Sn", 0.568, 0.982, 0.6443], ["O", 0.8867, 0.8202, 0.9001], ["O", 0.6023, 0.372, 0.5813], ["Sn", 0.0439, 0.6617, 0.4111], ["O", 0.1842, 0.4636, 0.992], ["O", 0.6232, 0.5074, 0.9665], ["O", 0.7787, 0.4014, 0.1563], ["O", 0.9102, 0.1532, 0.1503], ["O", 0.54, 0.142, 0.6408], ["O", 0.9516, 0.9391, 0.1518], ["Sn", 0.9268, 0.1813, 0.978], ["O", 0.7456, 0.0207, 0.5554], ["O", 0.8489, 0.5262, 0.5696], ["O", 0.806, 0.3922, 0.3862], ["O", 0.3042, 0.8201, 0.5695], ["O", 0.0951, 0.8063, 0.0047], ["Sn", 0.3169, 0.3512, 0.5858], ["Sn", 0.004, 0.9079, 0.31], ["Sn", 0.0468, 0.1796, 0.237], ["O", 0.2011, 0.2582, 0.8928], ["O", 0.8605, 0.4864, 0.9194], ["O", 0.2244, 0.0207, 0.516], ["O", 0.2222, 0.4288, 0.7097], ["O", 0.6811, 0.7758, 0.4783], ["O", 0.8706, 0.0176, 0.7724], ["Sn", 0.3859, 0.6478, 0.2102], ["O", 0.4133, 0.5333, 0.3351], ["Sn", 0.1063, 0.6526, 0.1363], ["Sn", 0.2869, 0.5802, 0.4432], ["O", 0.6716, 0.929, 0.2362], ["O", 0.0251, 0.6297, 0.9886], ["O", 0.1533, 0.9363, 0.2106], ["O", 0.0205, 0.0367, 0.9496], ["O", 0.1728, 0.2225, 0.3457], ["Sn", 0.2835, 0.9483, 0.6648], ["Nb", 0.5237, 0.4402, 0.448], ["O", 0.1478, 0.1341, 0.1125], ["O", 0.3329, 0.9797, 0.3093], ["Sn", 0.7643, 0.9355, 0.8887], ["O", 0.022, 0.738, 0.2536], ["Nb", 0.1052, 0.9447, 0.0552], ["O", 0.6634, 0.9267, 0.7653], ["O", 0.1982, 0.0433, 0.7649], ["O", 0.0296, 0.068, 0.3653], ["Sn", 0.904, 0.5067, 0.7443], ["O", 0.9506, 0.6573, 0.7534], ["O", 0.6732, 0.8544, 0.0023], ["O", 0.6278, 0.5507, 0.4537], ["Sn", 0.7653, 0.6375, 0.4599], ["Nb", 0.3103, 0.0298, 0.1575], ["O", 0.2524, 0.9691, 0.0205], ["O", 0.0997, 0.8364, 0.4266], ["Nb", 0.8211, 0.116, 0.6403], ["O", 0.3851, 0.5221, 0.8675], ["O", 0.4151, 0.3097, 0.7152], ["O", 0.4296, 0.9486, 0.723], ["Sn", 0.6978, 0.9235, 0.4149], ["Nb", 0.8706, 0.4683, 0.2589], ["O", 0.9913, 0.1985, 0.8115], ["Nb", 0.2307, 0.2819, 0.0437], ["Nb", 0.1274, 0.3937, 0.328], ["Nb", 0.2315, 0.5176, 0.8435], ["O", 0.0276, 0.3017, 0.0301], ["O", 0.039, 0.3059, 0.471], ["O", 0.8411, 0.2436, 0.5456], ["O", 0.2253, 0.4159, 0.4497], ["Nb", 0.4752, 0.4469, 0.983], ["O", 0.9976, 0.5172, 0.1613], ["O", 0.5514, 0.9634, 0.4806], ["Sn", 0.1075, 0.3059, 0.7555], ["O", 0.7222, 0.1897, 0.7304], ["O", 0.7899, 0.2753, 0.9673], ["O", 0.842, 0.9656, 0.3406], ["O", 0.9984, 0.0907, 0.6115], ["Nb", 0.7181, 0.4006, 0.9006], ["O", 0.5818, 0.3388, 0.8508], ["O", 0.1769, 0.6544, 0.8214], ["O", 0.056, 0.4538, 0.831], ["O", 0.9018, 0.7261, 0.4584], ["O", 0.4352, 0.5304, 0.0993], ["O", 0.9763, 0.3793, 0.6621], ["O", 0.9904, 0.4941, 0.3908], ["Sn", 0.1146, 0.1485, 0.4957], ["O", 0.0714, 0.8642, 0.7696], ["O", 0.4318, 0.3141, 0.4696], ["O", 0.3382, 0.176, 0.1286], ["O", 0.1527, 0.6261, 0.527], ["O", 0.755, 0.4393, 0.7519], ["O", 0.3139, 0.7281, 0.3529]]}, "run_times": ["r²SCAN and HSE06 on the channel in our DFT code, 2 runs (3 to 12 atoms): 22 to 28 s each on 16 vCPUs (AMD EPYC, Intel Xeon).", "melt, quench and vibrations of the glass with PET-MAD, 6 runs (112 atoms): 1,135 to 2,497 s each on 4 vCPUs (AMD EPYC, Intel Xeon).", "r²SCAN relaxation of the glass in our DFT code, 6 runs (112 atoms): 429 to 969 s each on 16 vCPUs (AMD EPYC, Intel Xeon).", "levels of the glass in our DFT code, once with HSE06 and twice with dielectric-dependent PBE0, 6 runs (112 atoms): 413 to 642 s each on 16 vCPUs (AMD EPYC).", "melt and quench of the film with PET-MAD, 16 runs (124 atoms): 778 to 4,489 s each on 4 vCPUs (AMD EPYC, Intel Xeon).", "relaxation of the sheet on the film with PET-MAD and D3, 16 runs (160 atoms): 489 to 1,109 s each on 4 vCPUs (AMD EPYC).", "r²SCAN+rVV10 relaxation of the stack in our DFT code, 16 runs (160 atoms): 60 to 154 s each on 16 vCPUs (AMD EPYC, Intel Xeon)."]}